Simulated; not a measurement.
{"formula": "VFe14Al", "space_group": "Cmmm", "property": "orbital make-up of the electronic states", "method": {"name": "r²SCAN, with Löwdin's projections of the states", "program": "our DFT code", "known_error": "In our tests on 61 crystals, our DFT code and VASP agreed within 0.05 eV on a centre and 1 point on a share nine times in ten, but another choice of orbitals often changes a share by 10 to 60% of itself, and typically moves a centre by 0.1 eV, or by 0.3 for an early metal's d and 0.7 for a metal's p."}, "notes": ["Our DFT code projects the states on free atoms' orbitals, made orthogonal by Löwdin's method, and our own script averages over energy, so counts and shares are approximate.", "A shell's centre is the mean energy of the middle 80% of its filled states, over all its element's atoms, and its marks are the means around their 10% and 90% points. Its count includes its share of the bonds, so a formally empty shell has one too.", "Energies are from the Fermi level, and states are counted down to −12 eV, or −17 for V 3d and Al 3p. A shell may have gaps between its marks, so its centre is a mean and needn't be a level. Weight in a distant band can pull a mark far out, and the centre too.", "Densities of states are of both spins, and are converged to about 5%, except beside narrow peaks and in dips. Those at the Fermi level are averaged over about 0.1 eV, so beside a steep edge they take in its tail.", "The rest of the states lies in shells that aren't named, such as most elements' outer s, or in no orbital, as between the atoms. Most metals' empty p shells aren't projected on, so their neighbours' counts and shares take in part of that weight.", "The remaining notes are on the crystal's structure and ground state.", "r²SCAN puts the magnetic metals Cr, Fe and Co too low in energy beside many of their compounds, so one that has been made can seem unstable, most of all where that element is among its competing phases.", "r²SCAN can give a metal moments that are too large, or that the real one lacks, and can choose the wrong order."], "structure": {"cell": {"a": 5.844, "b": 8.076, "c": 8.076}, "sites": [["V", "2a", 0, 0, 0], ["Fe", "2c", 0.5, 0, 0.5], ["Fe", "2d", 0, 0, 0.5], ["Fe", "4e", 0.25, 0.25, 0], ["Fe", "4f", 0.25, 0.25, 0.5], ["Fe", "8n", 0, 0.254, 0.2489], ["Fe", "8o", 0.2456, 0, 0.2543], ["Al", "2b", 0.5, 0, 0]], "relaxed_in": "r²SCAN", "starting_structure": "a calculated one from the Alexandria database"}, "values": {"filled_shells": {"V 3d": {"electrons_per_atom": 3.9, "centre_eV": -2.58, "lower_mark_eV": -4.4, "upper_mark_eV": -1.0}, "Fe 3d": {"electrons_per_atom": 6.8, "centre_eV": -2.45, "lower_mark_eV": -4.5, "upper_mark_eV": -0.8}, "Al 3p": {"electrons_per_atom": 2.8, "centre_eV": -3.77, "lower_mark_eV": -6.3, "upper_mark_eV": -1.0}}, "states_at_the_fermi_level_per_eV_per_atom": 0.54, "mean_states_per_eV_per_atom_in_ranges_from_the_fermi_level": {"−1.5 to 0 eV": 1.21, "−0.3 to 0 eV": 0.59, "0 to 0.3 eV": 0.52, "0 to 1.5 eV": 0.61}, "shares_at_the_fermi_level_percent": {"Fe 3d": 76, "V 3d": 6, "Al 3p": 4, "the rest": 15}, "states_at_the_fermi_level_per_eV_per_atom_of_its_element": {"V 3d": 0.48, "Fe 3d": 0.46, "Al 3p": 0.33}}, "ground_state": {"method": "r²SCAN", "program": "our DFT code", "energy_above_hull_meV_per_atom": 16, "magnetic_order": "ferrimagnetic"}, "notes_on_the_results": {"notes": ["Within 1.5 eV of the Fermi level the density of states, per eV and atom and averaged over about 0.1 eV, is highest (1.73) at −1.40 eV. Within 1.5 eV of the Fermi level it is lowest (0.41) at +0.35 eV."]}, "run_times": {"this_property": ["Our DFT code, r²SCAN single point with density of states (16 atoms, 320 k-points, 1,568-point k-mesh for the density of states, spin-polarised): 2.1 min on 16 vCPUs (AMD EPYC)."]}}